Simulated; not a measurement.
{"formula": "Cu6As4S9", "space_group": "P1", "property": "point defect", "of": {"defect": "interstitial As"}, "method": {"name": "HSE06 supercell at one k-point, with the atoms held where r²SCAN left them after a search in PBEsol, and corrected for its size", "program": "VASP 6.6.1, with our DFT code for the band gap and the permittivities, and pydefect 0.10.1 for the correction"}, "notes": ["Charges from +3 to −1 were calculated, in a supercell of 76 atoms whose images lie 10.5 Å apart. There, at one mean-value k-point, away from Γ, VASP relaxed 19 defect structures with PBEsol, and then, with r²SCAN, the best at each charge that the defect held. A relaxation stops, often at its first step in the second functional, once it is predicted to gain under 4 meV more in the first or 8 meV in the second, and that gain is counted. One that runs out of steps may have up to 50 meV left. The size correction (after Kumagai and Oba) uses a static permittivity of 13.0 to 15.3 by axis, from our DFT code's perturbation theory with r²SCAN. That functional gives this crystal a direct gap of only 0.52 eV, so the permittivity is a rough one, from a coarse k-mesh that avoids the points of high symmetry.", "Only its likeliest places were calculated, so a lower one may have been missed. Only the nearest neighbours are listed, so longer bonds may be left out.", "A shallow level's depth isn't the hybrid's own, since the model takes its mass and permittivity from the study in r²SCAN.", "The remaining notes are on the crystal's structure and ground state.", "r²SCAN puts Cu's and Ag's filled d levels too high, so such a compound's gap is typically 0.6 to 1.1 eV too narrow, and can close."], "structure": {"cell": {"a": 9.078, "b": 9.07, "c": 9.829, "alpha": 90.11, "beta": 107.75, "gamma": 109.44}, "sites": [["Cu", "1a", 0, 0, 0], ["Cu", "1a", 0.0441, 0.3502, 0.8063], ["Cu", "1a", 0.1327, 0.0503, 0.3971], ["Cu", "1a", 0.3369, 0.4508, 0.5994], ["Cu", "1a", 0.378, 0.7764, 0.4043], ["Cu", "1a", 0.4468, 0.143, 0.1904], ["Cu", "1a", 0.4979, 0.4978, 0.9969], ["Cu", "1a", 0.5759, 0.1692, 0.6014], ["Cu", "1a", 0.647, 0.5259, 0.3848], ["Cu", "1a", 0.6911, 0.9051, 0.1918], ["Cu", "1a", 0.8043, 0.5962, 0.8066], ["Cu", "1a", 0.8518, 0.9369, 0.6099], ["As", "1a", 0.091, 0.6983, 0.6134], ["As", "1a", 0.1764, 0.3894, 0.2177], ["As", "1a", 0.2558, 0.7536, 0.999], ["As", "1a", 0.2811, 0.0657, 0.7817], ["As", "1a", 0.5095, 0.8319, 0.7843], ["As", "1a", 0.756, 0.2549, 1.0007], ["As", "1a", 0.8713, 0.2854, 0.3738], ["As", "1a", 0.9286, 0.6106, 0.2052], ["S", "1a", 0.054, 0.1022, 0.8004], ["S", "1a", 0.0816, 0.4387, 0.5982], ["S", "1a", 0.1313, 0.7963, 0.3941], ["S", "1a", 0.2015, 0.1509, 0.2019], ["S", "1a", 0.2493, 0.4914, 1.0094], ["S", "1a", 0.3359, 0.1976, 0.6002], ["S", "1a", 0.4014, 0.5328, 0.3963], ["S", "1a", 0.4363, 0.8856, 0.2058], ["S", "1a", 0.4889, 0.2433, 0.9887], ["S", "1a", 0.549, 0.5988, 0.7955], ["S", "1a", 0.5932, 0.9258, 0.5995], ["S", "1a", 0.6343, 0.2735, 0.4048], ["S", "1a", 0.6999, 0.6543, 0.1972], ["S", "1a", 0.7409, 0.9893, 0.9866], ["S", "1a", 0.7831, 0.3352, 0.7942], ["S", "1a", 0.8367, 0.6815, 0.5946], ["S", "1a", 0.8799, 0.0429, 0.4027], ["S", "1a", 0.9964, 0.7473, 0.0107]], "relaxed_in": "r²SCAN", "starting_structure": "a measured one from the Crystallography Open Database"}, "values": {"host_band_gap_eV": 1.11, "stable_charges": [0, -1], "transition_levels": [{"charges": "0/-1", "above_valence_band_eV": 0.04, "below_conduction_band_eV": 1.07, "kind": "shallow acceptor"}]}, "ground_state": {"method": "r²SCAN", "program": "our DFT code", "energy_above_hull_meV_per_atom": 32, "magnetic_order": "none"}, "notes_on_the_results": {"notes": ["VASP then ran HSE06 on five of the defect's structures and on the perfect cell, with the atoms held. Those are the states that were stable in r²SCAN or might become so, and the hybrid hasn't tested any other charge. The valence-band top is the perfect cell's highest level, moved by r²SCAN's step from its k-point to the true top, and the gap of 1.1 eV is HSE06's by our DFT code.", "As the Fermi level rises through the gap, the defect's charge goes from 0 to −1. (0/−1) is shallow: no deeper state of its hole was found, and a hydrogen-like model with a calculated band mass of 0.54 free-electron masses binds it by roughly 0.036 eV. No positive state was found to be stable in the gap (though the crossing (+1/−1) lies only 0.04 eV inside the valence band).", "Counting from the valence-band top, the study from r²SCAN's energies, in the same gap, has (+1/−1) at 0.08 eV.", "At a charge of −1, it has 1 S at 2.21 Å, 2 Cu at 2.34 to 2.38 Å and 1 As at 2.46 Å, and one S atom has moved 1.8 Å away from it."], "on_the_method": {"known_error": "This sort of defect wasn't checked systematically, but donors' levels deeper than 0.1 eV were 0.3 eV from measured ones on average, and anion vacancies' 0.5 eV."}}, "run_times": {"this_property": ["Our DFT code, r²SCAN single point (38 atoms, 18 k-points): 11 s on 16 vCPUs (AMD EPYC).", "Our DFT code, HSE06 single point with band energies (38 atoms, 12 k-points, bands at 3 k-points): 6.2 min on 32 vCPUs (AMD EPYC).", "Our DFT code, r²SCAN single point with band energies (38 atoms, 36 k-points, bands at 4 k-points): 49 s on 16 vCPUs (AMD EPYC).", "Our DFT code, r²SCAN DFPT permittivity and Born charges with their ground state (38 atoms, 12 k-points): 25 min on 16 vCPUs (AMD EPYC).", "Our DFT code, r²SCAN DFPT Γ-point phonons with their ground state (38 atoms, 12 k-points): 8.3 min on 16 vCPUs (AMD EPYC).", "pydefect, finite-size charge corrections, 25 runs: 2 to 3 s each on 4 vCPUs, summing to 60 s.", "Its runs, timed or not, include those on the perfect crystal, and the semilocal search for the defect's structures."]}}